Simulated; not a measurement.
{"formula": "Sr3Ga2Ge2", "space_group": "Immm", "property": "plasma frequency and Fermi velocity", "method": {"name": "r²SCAN", "program": "The DFT code and BoltzTraP2 26.3.1", "known_error": "In our tests on 28 metals, its plasma frequencies missed the measured ones by 13% in the median and were mostly too high, most of all in the magnets Fe and FeSn, at 1.7 and 2.6 times the measured."}, "notes": ["BoltzTraP2 interpolated the bands from 477 irreducible k-points. The sums over the Fermi surface are at 300 K, without spin–orbit coupling. The plasma frequency is Drude's, unscreened. All electrons are taken to have one mean free path λ, which isn't calculated. Correlations that make electrons heavier are left out."], "structure": {"cell": {"a": 4.211, "b": 4.803, "c": 19.002}, "sites": [["Sr", "2a", 0, 0, 0], ["Sr", "4j", 0.5, 0, 0.1825], ["Ga", "4i", 0, 0, 0.4359], ["Ge", "4j", 0.5, 0, 0.3605]], "relaxed_in": "r²SCAN", "starting_structure": "a calculated one, made by putting other elements into a structure from the Materials Project or the Crystallography Open Database and relaxing it with the learned potential PET-OMat"}, "values": {"plasma_frequency_eV": 2.44, "rms_fermi_velocity_1e5_m_per_s": 4.89, "resistivity_times_mean_free_path_1e-16_ohm_m2": 42.3, "lowest_plasma_frequency_eV": 0.98, "highest_plasma_frequency_eV": 3.08, "resistivity_times_mean_free_path_along_best_axis_1e-16_ohm_m2": 25.4, "resistivity_times_mean_free_path_along_worst_axis_1e-16_ohm_m2": 285}, "ground_state": {"method": "r²SCAN", "program": "dft", "energy_above_hull_meV_per_atom": 0, "magnetic_order": "none"}, "notes_on_the_results": {"notes": ["The plasma frequency is 3.08 eV along a, 2.73 along b and 0.98 along c, with a root mean square of 2.44. On their own k-mesh, these sums have 0.26 states per eV and atom at the Fermi level.", "The resistivity times λ is 25.4 × 10⁻¹⁶ Ω m² along a, 35.8 along b and 285 along c, with a harmonic mean of 42.3."]}, "run_times": {"this_property": ["r²SCAN single point with band energies (7 atoms, 240 k-points, bands at 76 k-points): 19 s on 4 vCPUs (AMD EPYC).", "r²SCAN single point with band energies, 4 runs (7 atoms, 240 k-points): from 11 s (bands at 214 k-points) to 28 s (bands at 477 k-points) on 16 vCPUs (AMD EPYC), summing to 70 s.", "BoltzTraP2, band interpolation and Boltzmann transport, 3 runs (7 atoms, 3 bands): from 3 s (76 irreducible k-points) to 4 s (477 irreducible k-points) on 4 vCPUs (AMD EPYC), summing to 10 s.", "Together these used 21 vCPU-minutes."]}}